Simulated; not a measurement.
{"formula": "Ag6SnTe4", "space_group": "Fmm2", "property": "plasma frequency and Fermi velocity", "method": {"name": "r²SCAN+rVV10", "program": "The DFT code and BoltzTraP2 26.3.1", "known_error": "In our tests on 28 metals, its plasma frequencies missed the measured ones by 13% in the median and were mostly too high, most of all in the magnets Fe and FeSn, at 1.7 and 2.6 times the measured."}, "notes": ["The remaining notes are on the crystal's structure and ground state.", "r²SCAN+rVV10 puts Cu's and Ag's filled d levels too high, so such a compound's gap is typically 0.6 to 1.1 eV too narrow, and can close."], "caution": "Some of these results are doubtful; see the notes after them.", "structure": {"cell": {"a": 9.645, "b": 10.771, "c": 10.615}, "sites": [["Ag", "8b", 0.25, 0.25, 0], ["Ag", "8c", 0, 0.1394, 0.1121], ["Ag", "8d", 0.1472, 0, 0.8942], ["Sn", "4a", 0, 0, 0.4594], ["Te", "8c", 0, 0.2346, 0.8492], ["Te", "8d", 0.2411, 0, 0.644]], "relaxed_in": "r²SCAN+rVV10", "starting_structure": "a calculated one from the Alexandria database"}, "values": {"plasma_frequency_eV": null, "rms_fermi_velocity_1e5_m_per_s": null, "resistivity_times_mean_free_path_1e-16_ohm_m2": null}, "ground_state": {"method": "r²SCAN+rVV10", "program": "dft", "energy_above_hull_meV_per_atom": 75, "magnetic_order": "none"}, "notes_on_the_results": {"notes": ["BoltzTraP2 interpolated the bands from 343 irreducible k-points. The sums over the Fermi surface are at 300 K, without spin–orbit coupling. The plasma frequency is Drude's, unscreened. All electrons are taken to have one mean free path λ, which isn't calculated. Correlations that make electrons heavier are left out. The figures below failed a check, so they are only a guide, and aren't given as values.", "The plasma frequency is 0.17 eV along c, 0.15 along a and 0.13 along b, with a root mean square of 0.15. The root-mean-square velocity is 2.41 × 10⁵ m/s. On their own k-mesh, these sums have 0.004 states per eV and atom at the Fermi level.", "The resistivity times λ is 4900 × 10⁻¹⁶ Ω m² along c, 5400 along a and 7300 along b, with a harmonic mean of 5700. A product of over 999 isn't given as a value, since it is only rough, and the k-mesh's noise can make it far too low.", "With under 0.02 states per eV and atom at the Fermi level the sums are unsure, since the k-meshes may miss or misjudge such small pockets of carriers. The valence and conduction bands overlap by next to nothing, if at all, so the number of carriers depends strongly on the temperature.", "A plasma frequency under 0.2 eV may be mostly the k-mesh's noise."]}, "run_times": {"this_property": ["r²SCAN+rVV10 single point with band energies, 5 runs (11 atoms, 105 k-points): from 13 s (bands at 58 k-points) to 94 s (bands at 343 k-points) on 16 vCPUs, summing to 3.7 min.", "BoltzTraP2, band interpolation and Boltzmann transport, 3 runs (11 atoms, 3 bands): from 3 s (58 irreducible k-points) to 4 s (343 irreducible k-points) on 4 vCPUs (AMD EPYC), summing to 10 s.", "Together these used 59 vCPU-minutes."]}}